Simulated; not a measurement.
{"series": "Atoms on a site of Se, beside a vacancy on a site of Se in the same plane of atoms, in monolayer WSe₂", "what_changes": "what is put in", "about": "These values are gathered from the members' own records, and the series may have further members that aren't given here. A pair of members is compared in the methods that have both. The methods disagree on it if two put it in opposite orders, each by more than any stated margin, and it's otherwise too close to tell if one is within that margin. Signs are counted likewise. A percentage is null where the mean size is within the margin. Agreement between methods doesn't show that they're right.", "quantities": [{"quantity": "the neutral defect's formation energy, with every element from its own phase, in eV", "methods_and_checks": ["Plane-wave DFT, of single defects or pairs in free-standing monolayers, in cells of 72 to 252 sites at Γ, with no spin–orbit coupling. Each charge's lowest shape and spin was searched for, and charged cells are corrected to a lone defect. HSE06, r²SCAN+rVV10 and rev-vdW-DF2 are relaxed on their own lattices. The screened hybrid, whose exact exchange follows the sheet's screening, is a single point on HSE06's structure. X_Y is X on a site of Y, v a vacancy, ad an adatom and i an interstitial. The levels missed their lab check, by about 15% of the gap against 12 that were measured on substrates, and ordered those no better than chance. HSE06's type of doping was right in 24 of 26 cases. No formation energy was checked against a measurement."], "members": [{"member": "v_Se–v_Se", "HSE06": 5.79, "r²SCAN+rVV10": 5.74, "rev-vdW-DF2": 5.32}, {"member": "H_Se–v_Se", "HSE06": 5.45, "r²SCAN+rVV10": 5.37, "rev-vdW-DF2": 5.07}, {"member": "C_Se–v_Se", "HSE06": 6.26, "r²SCAN+rVV10": 6.03, "rev-vdW-DF2": 5.61}, {"member": "N_Se–v_Se", "HSE06": 4.48, "r²SCAN+rVV10": 4.0, "rev-vdW-DF2": 3.67}, {"member": "O_Se–v_Se", "HSE06": 1.54, "r²SCAN+rVV10": 1.12, "rev-vdW-DF2": 0.82}, {"member": "F_Se–v_Se", "note": "At the charge 0 the same atoms were 0.2 eV lower as another defect, in HSE06, which isn't counted.", "HSE06": 2.62, "r²SCAN+rVV10": 2.16, "rev-vdW-DF2": 2.1}, {"member": "Si_Se–v_Se", "HSE06": 6.05, "r²SCAN+rVV10": 6.01, "rev-vdW-DF2": 5.53}, {"member": "P_Se–v_Se", "HSE06": 4.38, "r²SCAN+rVV10": 4.28, "rev-vdW-DF2": 3.95}, {"member": "S_Se–v_Se", "HSE06": 2.53, "r²SCAN+rVV10": 2.45, "rev-vdW-DF2": 2.19}, {"member": "Cl_Se–v_Se", "HSE06": 3.84, "r²SCAN+rVV10": 3.45, "rev-vdW-DF2": 3.27}, {"member": "As_Se–v_Se", "HSE06": 4.65, "r²SCAN+rVV10": 4.56, "rev-vdW-DF2": 4.24}, {"member": "Br_Se–v_Se", "HSE06": 4.28, "r²SCAN+rVV10": 4.19, "rev-vdW-DF2": 3.98}, {"member": "Te_Se–v_Se", "HSE06": 3.72, "r²SCAN+rVV10": 3.74, "rev-vdW-DF2": 3.47}, {"member": "W_Se–v_Se", "HSE06": 8.51, "r²SCAN+rVV10": 8.43, "rev-vdW-DF2": 7.84}], "agreement": {"margin": 0.1, "all methods": {"on_each_member's_sign": {"agree": 14, "disagree": 0}, "on_each_pair's_order": {"agree": 85, "disagree": 2, "too_close_to_tell": 4}}, "r²SCAN+rVV10 against HSE06": {"on_each_member's_sign": {"agree": 14, "disagree": 0}, "on_each_pair's_order": {"agree": 85, "disagree": 2, "too_close_to_tell": 4}, "mean_difference": -0.184, "mean_absolute_difference_as_percent_of_the_mean_size": 4.1, "mean_absolute_difference_in_changes_between_members_as_percent_of_their_mean_size": 9.4}, "rev-vdW-DF2 against HSE06": {"on_each_member's_sign": {"agree": 14, "disagree": 0}, "on_each_pair's_order": {"agree": 85, "disagree": 2, "too_close_to_tell": 4}, "mean_difference": -0.503, "mean_absolute_difference_as_percent_of_the_mean_size": 11.0, "mean_absolute_difference_in_changes_between_members_as_percent_of_their_mean_size": 9.6}}}, {"quantity": "the (+1/0) level, in eV above the middle of each method's own gap", "methods_and_checks": ["Plane-wave DFT, of single defects or pairs in free-standing monolayers, in cells of 72 to 252 sites at Γ, with no spin–orbit coupling. Each charge's lowest shape and spin was searched for, and charged cells are corrected to a lone defect. HSE06, r²SCAN+rVV10 and rev-vdW-DF2 are relaxed on their own lattices. The screened hybrid, whose exact exchange follows the sheet's screening, is a single point on HSE06's structure. X_Y is X on a site of Y, v a vacancy, ad an adatom and i an interstitial. The levels missed their lab check, by about 15% of the gap against 12 that were measured on substrates, and ordered those no better than chance. HSE06's type of doping was right in 24 of 26 cases. No formation energy was checked against a measurement."], "members": [{"member": "v_Se–v_Se", "note": "No such level was found in or near the gap."}, {"member": "H_Se–v_Se", "note": "HSE06's gap is 2.08 eV.", "HSE06": -0.57, "screened hybrid": -0.56, "r²SCAN+rVV10": -0.55, "rev-vdW-DF2": -0.52}, {"member": "C_Se–v_Se", "note": "HSE06's gap is 2.08 eV.", "HSE06": -1.25, "screened hybrid": -1.2, "r²SCAN+rVV10": -1.12}, {"member": "N_Se–v_Se", "note": "HSE06's gap is 2.08 eV.", "HSE06": -1.21, "screened hybrid": -1.17, "r²SCAN+rVV10": -1.09, "rev-vdW-DF2": -1.05}, {"member": "O_Se–v_Se", "note": "No such level was found in or near the gap."}, {"member": "F_Se–v_Se", "note": "HSE06's gap is 2.08 eV. At the charge 0 the same atoms were 0.2 eV lower as another defect, in HSE06, which isn't counted.", "HSE06": -0.27, "screened hybrid": -0.25, "r²SCAN+rVV10": -0.23, "rev-vdW-DF2": -0.2}, {"member": "Si_Se–v_Se", "note": "HSE06's gap is 2.08 eV. The defect overlaps its images, so this value depends on the cell's size.", "HSE06": -1.25, "screened hybrid": -1.2}, {"member": "P_Se–v_Se", "note": "HSE06's gap is 2.08 eV. The defect overlaps its images, so this value depends on the cell's size. In r²SCAN+rVV10 it moves by -0.13 eV from Γ to the zone's boundary.", "HSE06": -1.3, "screened hybrid": -1.25, "r²SCAN+rVV10": -1.14, "rev-vdW-DF2": -1.08}, {"member": "S_Se–v_Se", "note": "No such level was found in or near the gap."}, {"member": "Cl_Se–v_Se", "note": "HSE06's gap is 2.08 eV.", "HSE06": -0.25, "screened hybrid": -0.24, "r²SCAN+rVV10": -0.22, "rev-vdW-DF2": -0.2}, {"member": "As_Se–v_Se", "note": "HSE06's gap is 2.08 eV. The defect overlaps its images, so this value depends on the cell's size. In r²SCAN+rVV10 it moves by -0.15 eV from Γ to the zone's boundary.", "HSE06": -1.28, "screened hybrid": -1.23, "r²SCAN+rVV10": -1.12, "rev-vdW-DF2": -1.07}, {"member": "Br_Se–v_Se", "note": "HSE06's gap is 2.08 eV.", "HSE06": -0.26, "screened hybrid": -0.25, "r²SCAN+rVV10": -0.24, "rev-vdW-DF2": -0.22}, {"member": "Te_Se–v_Se", "note": "No such level was found in or near the gap."}, {"member": "W_Se–v_Se", "note": "HSE06's gap is 2.08 eV.", "HSE06": -0.68, "screened hybrid": -0.64, "r²SCAN+rVV10": -0.64, "rev-vdW-DF2": -0.67}], "agreement": {"margin": 0.1, "all methods": {"on_each_member's_sign": {"agree": 10, "disagree": 0}, "on_each_pair's_order": {"agree": 31, "disagree": 0, "too_close_to_tell": 14}}, "screened hybrid against HSE06": {"on_each_member's_sign": {"agree": 10, "disagree": 0}, "on_each_pair's_order": {"agree": 31, "disagree": 0, "too_close_to_tell": 14}, "mean_difference": 0.033, "mean_absolute_difference_as_percent_of_the_mean_size": 4.0, "mean_absolute_difference_in_changes_between_members_as_percent_of_their_mean_size": 3.9}, "r²SCAN+rVV10 against HSE06": {"on_each_member's_sign": {"agree": 9, "disagree": 0}, "on_each_pair's_order": {"agree": 26, "disagree": 0, "too_close_to_tell": 10}, "mean_difference": 0.08, "mean_absolute_difference_as_percent_of_the_mean_size": 10.2, "mean_absolute_difference_in_changes_between_members_as_percent_of_their_mean_size": 12.8}, "rev-vdW-DF2 against HSE06": {"on_each_member's_sign": {"agree": 8, "disagree": 0}, "on_each_pair's_order": {"agree": 22, "disagree": 0, "too_close_to_tell": 6}, "mean_difference": 0.101, "mean_absolute_difference_as_percent_of_the_mean_size": 13.9, "mean_absolute_difference_in_changes_between_members_as_percent_of_their_mean_size": 17.4}}}, {"quantity": "the (0/-1) level, in eV above the middle of each method's own gap", "methods_and_checks": ["Plane-wave DFT, of single defects or pairs in free-standing monolayers, in cells of 72 to 252 sites at Γ, with no spin–orbit coupling. Each charge's lowest shape and spin was searched for, and charged cells are corrected to a lone defect. HSE06, r²SCAN+rVV10 and rev-vdW-DF2 are relaxed on their own lattices. The screened hybrid, whose exact exchange follows the sheet's screening, is a single point on HSE06's structure. X_Y is X on a site of Y, v a vacancy, ad an adatom and i an interstitial. The levels missed their lab check, by about 15% of the gap against 12 that were measured on substrates, and ordered those no better than chance. HSE06's type of doping was right in 24 of 26 cases. No formation energy was checked against a measurement."], "members": [{"member": "v_Se–v_Se", "note": "HSE06's gap is 2.08 eV.", "HSE06": 0.5, "screened hybrid": 0.5, "r²SCAN+rVV10": 0.49, "rev-vdW-DF2": 0.52}, {"member": "H_Se–v_Se", "note": "HSE06's gap is 2.08 eV.", "HSE06": 0.38, "screened hybrid": 0.39, "r²SCAN+rVV10": 0.36, "rev-vdW-DF2": 0.29}, {"member": "C_Se–v_Se", "note": "HSE06's gap is 2.08 eV.", "HSE06": 0.11, "screened hybrid": 0.1, "r²SCAN+rVV10": 0.12, "rev-vdW-DF2": 0.16}, {"member": "N_Se–v_Se", "note": "HSE06's gap is 2.08 eV.", "HSE06": -0.3, "screened hybrid": -0.27, "r²SCAN+rVV10": -0.23, "rev-vdW-DF2": -0.23}, {"member": "O_Se–v_Se", "note": "HSE06's gap is 2.08 eV.", "HSE06": 0.61, "screened hybrid": 0.62, "r²SCAN+rVV10": 0.63, "rev-vdW-DF2": 0.66}, {"member": "F_Se–v_Se", "note": "HSE06's gap is 2.08 eV. At the charge -1, r²SCAN+rVV10 has another shape or spin than HSE06, and rev-vdW-DF2 starts from that. At the charge 0 the same atoms were 0.2 eV lower as another defect, in HSE06, which isn't counted.", "HSE06": 0.63, "screened hybrid": 0.69, "r²SCAN+rVV10": 0.65, "rev-vdW-DF2": 0.55}, {"member": "Si_Se–v_Se", "note": "HSE06's gap is 2.08 eV.", "HSE06": -0.02, "screened hybrid": -0.06, "r²SCAN+rVV10": -0.02, "rev-vdW-DF2": 0.05}, {"member": "P_Se–v_Se", "note": "HSE06's gap is 2.08 eV.", "HSE06": -0.4, "screened hybrid": -0.35, "r²SCAN+rVV10": -0.31, "rev-vdW-DF2": -0.31}, {"member": "S_Se–v_Se", "note": "HSE06's gap is 2.08 eV.", "HSE06": 0.65, "screened hybrid": 0.66, "r²SCAN+rVV10": 0.66, "rev-vdW-DF2": 0.68}, {"member": "Cl_Se–v_Se", "note": "HSE06's gap is 2.08 eV.", "HSE06": 0.73, "screened hybrid": 0.73, "r²SCAN+rVV10": 0.7, "rev-vdW-DF2": 0.62}, {"member": "As_Se–v_Se", "note": "HSE06's gap is 2.08 eV. In r²SCAN+rVV10 with spin–orbit coupling a carrier spreads over the cell, unlike in HSE06.", "HSE06": -0.45, "screened hybrid": -0.4, "r²SCAN+rVV10": -0.35, "rev-vdW-DF2": -0.34}, {"member": "Br_Se–v_Se", "note": "HSE06's gap is 2.08 eV.", "HSE06": 0.7, "screened hybrid": 0.7, "r²SCAN+rVV10": 0.68, "rev-vdW-DF2": 0.6}, {"member": "Te_Se–v_Se", "note": "HSE06's gap is 2.08 eV.", "HSE06": 0.64, "screened hybrid": 0.65, "r²SCAN+rVV10": 0.65, "rev-vdW-DF2": 0.67}, {"member": "W_Se–v_Se", "note": "HSE06's gap is 2.08 eV.", "HSE06": 0.55, "screened hybrid": 0.55, "r²SCAN+rVV10": 0.56, "rev-vdW-DF2": 0.58}], "agreement": {"margin": 0.1, "all methods": {"on_each_member's_sign": {"agree": 12, "disagree": 0, "too_close_to_tell": 2}, "on_each_pair's_order": {"agree": 64, "disagree": 0, "too_close_to_tell": 27}}, "screened hybrid against HSE06": {"on_each_member's_sign": {"agree": 12, "disagree": 0, "too_close_to_tell": 2}, "on_each_pair's_order": {"agree": 70, "disagree": 0, "too_close_to_tell": 21}, "mean_difference": 0.0129, "mean_absolute_difference_as_percent_of_the_mean_size": 4.2, "mean_absolute_difference_in_changes_between_members_as_percent_of_their_mean_size": 6.1}, "r²SCAN+rVV10 against HSE06": {"on_each_member's_sign": {"agree": 13, "disagree": 0, "too_close_to_tell": 1}, "on_each_pair's_order": {"agree": 69, "disagree": 0, "too_close_to_tell": 22}, "mean_difference": 0.0186, "mean_absolute_difference_as_percent_of_the_mean_size": 6.3, "mean_absolute_difference_in_changes_between_members_as_percent_of_their_mean_size": 9.1}, "rev-vdW-DF2 against HSE06": {"on_each_member's_sign": {"agree": 13, "disagree": 0, "too_close_to_tell": 1}, "on_each_pair's_order": {"agree": 64, "disagree": 0, "too_close_to_tell": 27}, "mean_difference": 0.0121, "mean_absolute_difference_as_percent_of_the_mean_size": 13.9, "mean_absolute_difference_in_changes_between_members_as_percent_of_their_mean_size": 17.4}}}]}